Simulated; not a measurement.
{"formula": "Mg3Ni2RhIn3", "space_group": "P-62m", "property": "plasma frequency and Fermi velocity", "method": {"name": "r²SCAN", "program": "The DFT code and BoltzTraP2 26.3.1", "known_error": "In our tests on 28 metals, its plasma frequencies missed the measured ones by 13% in the median and were mostly too high, most of all in the magnets Fe and FeSn, at 1.7 and 2.6 times the measured."}, "notes": ["BoltzTraP2 interpolated the bands from 285 irreducible k-points. The sums over the Fermi surface are at 300 K, without spin–orbit coupling. The plasma frequency is Drude's, unscreened. All electrons are taken to have one mean free path λ, which isn't calculated. Correlations that make electrons heavier are left out."], "structure": {"cell": {"a": 7.523, "c": 3.121}, "sites": [["Mg", "3f", 0.2791, 0, 0], ["Ni", "2c", "1/3", "2/3", 0], ["Rh", "1b", 0, 0, 0.5], ["In", "3g", 0.6185, 0, 0.5]], "relaxed_in": "r²SCAN", "starting_structure": "a calculated one from the Alexandria database"}, "values": {"plasma_frequency_eV": 4.62, "rms_fermi_velocity_1e5_m_per_s": 5.58, "resistivity_times_mean_free_path_1e-16_ohm_m2": 14.0, "lowest_plasma_frequency_eV": 4.59, "highest_plasma_frequency_eV": 4.64, "resistivity_times_mean_free_path_along_best_axis_1e-16_ohm_m2": 11.4, "resistivity_times_mean_free_path_along_worst_axis_1e-16_ohm_m2": 15.8}, "ground_state": {"method": "r²SCAN", "program": "dft", "energy_above_hull_meV_per_atom": 106, "magnetic_order": "none"}, "notes_on_the_results": {"notes": ["The plasma frequency is 4.64 eV in the ab plane and 4.59 along c, with a root mean square of 4.62. On their own k-mesh, these sums have 0.45 states per eV and atom at the Fermi level.", "The resistivity times λ is 15.8 × 10⁻¹⁶ Ω m² in the ab plane and 11.4 along c, with a harmonic mean of 14.0."]}, "run_times": {"this_property": ["r²SCAN single point with band energies, 2 runs (9 atoms, 351 k-points): 38 s (bands at 132 k-points) and 39 s (bands at 56 k-points) on 4 vCPUs (Intel Xeon).", "r²SCAN single point with band energies, 3 runs (9 atoms, 351 k-points): from 13 s (bands at 285 k-points) to 43 s (bands at 320 k-points) on 16 vCPUs, summing to 72 s.", "BoltzTraP2, band interpolation and Boltzmann transport, 3 runs (9 atoms, 6 bands): from 6 s (132 irreducible k-points) to 9 s (285 irreducible k-points) on 4 vCPUs (AMD EPYC), summing to 22 s.", "Together these used 26 vCPU-minutes."]}}